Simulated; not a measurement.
{"reaction": "Ge(NHMe)4 → Ge(NHMe)3 + NHMe", "what": "Loss of NHMe from tetrakis(methylamino)germane as a radical, in the gas", "ligands": {"NHMe": "methylamido"}, "about": "Each species is calculated as one uncharged molecule in vacuum, in its lowest form found, whatever its form in a real solid, liquid or vapour. Molecules are chosen to fill series, and some have never been made.", "series": ["Loss of NHMe from M(NHMe)4 as a radical, in the gas", "Loss of X from GeX4 as a radical, in the gas", "Loss of NHMe from Ge(NHMe)Z3 as a radical, in the gas"], "method": {"program": "The DFT code, in Gaussian basis sets, with all electrons and scalar relativity (X2C).", "structures": "Shapes, conformers and spins were searched with the learned potential OrbMol-v2. The lowest few of each spin were then relaxed in PBE0-D3(BJ), which also gave the harmonic vibrations. That used x2c-TZVPPall on C and H, and the energies' basis on other atoms.", "energies": "Single points on those structures, each with a search for lower electronic states, in x2c-TZVPPall (quadruple zeta from K on) with added diffuse functions, and with no counterpoise correction. Open shells are unrestricted, and so is a singlet where that lowers it. Each species has the spin that is lowest in ωB97M-V, which is the main method. ωB97M(2) is a double hybrid.", "CCSD(T)": "On restricted Hartree–Fock orbitals, in x2c-TZVPPall, plus MP2's change on going to x2c-QZVPPall with added diffuse functions. Hf to Hg instead have cc-pwCVTZ-PP and cc-pwCVQZ-PP, with core potentials. The valence is correlated, with any shells just under it, and the rest is frozen. It isn't extrapolated to a complete basis.", "thermal_terms": "An ideal gas at 1 bar, of rigid rotors with PBE0-D3(BJ)'s unscaled harmonic vibrations. The entropy of modes under about 100 cm⁻¹ is damped by Grimme's formula. Only one conformer counts, so entropies and free energies of floppy molecules are rough. All the methods share these terms, and the spin–orbit shift.", "charges_and_bond_orders": "Intrinsic charges and spin populations come from the DFT code's own form of intrinsic atomic orbitals, and bond orders are Wiberg–Mayer indices in similar orbitals.", "spin_orbit_coupling": "Only degenerate radicals' first-order lowering is counted, from their PBE0 orbitals, or for a free atom from the DFT code's built-in PBE atom."}, "check_against_measurements": "This reaction counts as unchecked, as the check had too few cases like it. On 36 measured main-group bond enthalpies (nearly all to H, halogens or alkyls, and none of them to Ga or In), ωB97M-V is off by a mean of 10 kJ/mol (3.1%), and passes the marks that were set beforehand.", "check_of_the_search": "Of 139 random reactions that were searched again, with 2.5 times the effort and other random starts, 0 of 263 species and 2 of 32 saddles came out over 4 kJ/mol lower. The largest fall in a barrier was 41 kJ/mol (13%). The reaction enthalpies moved by a mean of 0.1 kJ/mol (0.04%). That leaves out 1 whose repeat hadn't ended.", "products_less_reactants": {"enthalpy_at_298_K_kJ_per_mol": {"ωB97M-V": 333.4, "PBE0-D3(BJ)": 315.5, "r²SCAN-D4": 295.0, "ωB97M(2)": 343.3, "CCSD(T)": 344.0}, "agreement": "The 5 values agree on its sign. They span 49 kJ/mol, or 15% of ωB97M-V's.", "its_parts_kJ_per_mol": {"ωB97M-V electronic energy": 348.7, "spin–orbit shift": 0.0, "PBE0-D3(BJ) zero-point energy": -18.1, "heating to 298 K": 2.8}, "PBE0-D3(BJ)_entropy_at_298_K_J_per_mol_K": 190, "ωB97M-V_Gibbs_energy_at_1_bar_kJ_per_mol": {"298 K": 277, "500 K": 237, "700 K": 198}, "D3(BJ)_dispersion's_part_of_PBE0's_value_kJ_per_mol": 13.7}, "the_broken_bond_in_PBE0-D3(BJ)": {"ligand": "NHMe", "distances_Å": {"Ge–N": 1.825}, "bond_order": 0.85, "relaxed_force_constant_N_per_m": 327, "ligand's_intrinsic_charge_e": -0.34, "ligand's_Bader_charge_e": -0.55, "electronic_energy_to_part_the_unrelaxed_fragments_kJ_per_mol": 353, "their_relaxation_afterwards_kJ_per_mol": {"the rest": -19, "the ligand": -4}}, "ceilings_on_the_rate": {"method": "A rough ceiling, as no path was searched: the equilibrium constant, times the rate at which the two products would rejoin if every collision of hard spheres 5 Å across did so, and at most kT/h. A barrier to rejoining, a change of spin or the need to line up makes the real rate lower, perhaps by powers of ten. It's the forward rate alone, in the high-pressure limit, so a small molecule at a reactor's pressure can be far slower, and a surface far faster. The rates aren't checked against measurements, and an error of 10 kJ/mol changes one 8-fold at 300 °C. The methods share their entropies, whose error can be tenfold too, and isn't in the spread.", "200 °C": {"log10_of_the_rate_per_s": {"ωB97M-V": -16.9, "PBE0-D3(BJ)": -14.9, "r²SCAN-D4": -12.7, "ωB97M(2)": -18.0, "CCSD(T)": -18.1}, "spread_across_methods_in_powers_of_ten": 5.4, "in_ωB97M-V": {"set_by": "the products' parting", "ΔH_kJ_per_mol": 332, "log10_of_the_prefactor_of_exp(−ΔH/RT)_per_s": 19.8}}, "300 °C": {"log10_of_the_rate_per_s": {"ωB97M-V": -10.5, "PBE0-D3(BJ)": -8.9, "r²SCAN-D4": -7.0, "ωB97M(2)": -11.4, "CCSD(T)": -11.5}, "spread_across_methods_in_powers_of_ten": 4.5, "in_ωB97M-V": {"set_by": "the products' parting", "ΔH_kJ_per_mol": 332, "log10_of_the_prefactor_of_exp(−ΔH/RT)_per_s": 19.7}}, "400 °C": {"log10_of_the_rate_per_s": {"ωB97M-V": -6.0, "PBE0-D3(BJ)": -4.6, "r²SCAN-D4": -3.0, "ωB97M(2)": -6.8, "CCSD(T)": -6.8}, "spread_across_methods_in_powers_of_ten": 3.8, "in_ωB97M-V": {"set_by": "the products' parting", "ΔH_kJ_per_mol": 331, "log10_of_the_prefactor_of_exp(−ΔH/RT)_per_s": 19.7}}}, "species": [{"species": "Ge(NHMe)4", "name": "tetrakis(methylamino)germane", "formula": "C4H16GeN4", "spin": "singlet", "starts_relaxed": {"by the learned potential": 32, "by DFT, until clearly higher": 3}, "in_PBE0-D3(BJ)": {"bonds_to_the_centre": [{"ligand": "NHMe", "count": 4, "distances_Å": {"Ge–N": 1.825}, "bond_order": 0.85, "relaxed_force_constant_N_per_m": 327, "ligand's_intrinsic_charge_e": -0.34}], "angles_degrees": {"N–Ge–N": [103, 104, 122, 123]}, "centre's_charge_e": {"intrinsic": 1.34, "Bader": 2.2}, "dipole_moment_D": 0.22, "highest_filled_level_eV": -6.16, "orbital_gap_eV": 5.9, "zero_point_energy_kJ_per_mol": 572.9, "entropy_at_298_K_J_per_mol_K": 502, "strongest_harmonic_infrared_bands_[cm⁻¹,km/mol]": [[552, 165], [1120, 165], [1136, 167], [2994, 388], [3058, 178]], "atoms_Å": "Ge 0.000 0.000 0.000; C -1.601 2.353 -0.048; N -1.562 0.915 -0.233; H -1.042 2.619 0.851; H -2.629 2.695 0.097; H -1.172 2.926 -0.881; H -2.055 0.623 -1.064; C 1.524 0.257 -2.395; N 1.502 0.394 -0.954; H 1.080 1.104 -2.934; H 2.549 0.130 -2.757; H 0.966 -0.637 -2.680; H 1.979 1.220 -0.627; C 0.539 -2.754 -0.521; N -0.441 -1.687 -0.537; H 0.262 -3.546 -1.223; H 0.685 -3.216 0.464; H 1.506 -2.361 -0.840; H -1.347 -1.984 -0.207; C 1.671 -0.203 2.312; N 0.489 0.387 1.714; H 1.522 -1.225 2.685; H 2.028 0.408 3.146; H 2.471 -0.241 1.571; H -0.298 0.406 2.346"}}, {"species": "Ge(NHMe)3", "name": "tris(methylamido)germanium", "formula": "C3H12GeN3", "spin": "doublet", "⟨S²⟩_in_ωB97M-V": 0.756, "starts_relaxed": {"by the learned potential": 32, "by DFT, until clearly higher": 3}, "in_PBE0-D3(BJ)": {"bonds_to_the_centre": [{"ligand": "NHMe", "count": 3, "distances_Å": {"Ge–N": 1.847}, "bond_order": 0.93, "relaxed_force_constant_N_per_m": 270, "ligand's_intrinsic_charge_e": -0.29}], "angles_degrees": {"N–Ge–N": [104, 106]}, "centre's_charge_e": {"intrinsic": 0.86, "Bader": 1.48}, "centre's_intrinsic_spin_population": 0.51, "dipole_moment_D": 0.58, "highest_filled_level_eV": -4.96, "orbital_gap_eV": 2.77, "zero_point_energy_kJ_per_mol": 426.2, "entropy_at_298_K_J_per_mol_K": 447, "strongest_harmonic_infrared_bands_[cm⁻¹,km/mol]": [[515, 135], [660, 107], [1115, 134], [2997, 325], [3060, 94]], "atoms_Å": "Ge 0.000 0.000 0.000; C -1.006 1.941 1.880; N 0.104 1.107 1.475; H -1.938 1.375 1.808; H -1.133 2.851 1.281; H -0.895 2.242 2.926; H 0.994 1.583 1.524; C 2.414 0.510 -1.491; N 1.763 -0.285 -0.472; H 2.172 0.215 -2.520; H 2.128 1.559 -1.380; H 3.501 0.462 -1.377; H 1.975 -1.270 -0.549; C -1.283 -1.748 1.903; N -0.563 -1.642 0.649; H -2.341 -1.461 1.844; H -0.804 -1.107 2.643; H -1.240 -2.777 2.273; H -0.974 -2.222 -0.069"}}, {"species": "NHMe", "name": "methylaminyl radical", "formula": "CH4N", "smiles": "C[NH]", "spin": "doublet", "⟨S²⟩_in_ωB97M-V": 0.754}], "run_times": ["search over shapes, conformers and spins, with the learned potential OrbMol-v2, 3 runs (6 to 25 atoms): 15 to 371 s each on 4 vCPUs (AMD EPYC).", "PBE0-D3(BJ) relaxations and vibrations, in the DFT code, 2 runs (19 to 25 atoms): 352 to 665 s each on 8 vCPUs (AMD EPYC).", "single points in four functionals, with PBE0's charges and bond orders, in the DFT code, 2 runs (19 to 25 atoms): 104 to 159 s each on 8 vCPUs (AMD EPYC).", "PBE0-D3(BJ) relaxations and vibrations, in the DFT code (6 atoms): 23 s on 4 vCPUs (AMD EPYC).", "single points in four functionals, with PBE0's charges and bond orders, in the DFT code (6 atoms): 20 s on 4 vCPUs (AMD EPYC).", "CCSD(T) in a triple-zeta basis, and MP2 in a quadruple-zeta one, in the DFT code (25 atoms): 33 s on one H100.", "CCSD(T) in a triple-zeta basis, and MP2 in a quadruple-zeta one, in the DFT code, in which at least one calculation stopped for want of memory (19 atoms): 62 s on 16 vCPUs (AMD EPYC).", "CCSD(T) in a triple-zeta basis, and MP2 in a quadruple-zeta one, in the DFT code (19 atoms): 1,001 s on 32 vCPUs (AMD EPYC).", "CCSD(T) in a triple-zeta basis, and MP2 in a quadruple-zeta one, in the DFT code (6 atoms): 11 s on 4 vCPUs (AMD EPYC).", "PBE0-D3(BJ) single points of the two unrelaxed fragments, in the DFT code (19 atoms): 10 s on 8 vCPUs (AMD EPYC)."]}